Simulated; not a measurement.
{"formula": "ZrP2S6", "space_group": "Fdd2", "property": "band gap under pressure", "method": {"name": "r²SCAN+rVV10, from cells of slightly less and more volume with the shape and atoms relaxed, at 0 K", "program": "dft", "known_error": "In our tests of r²SCAN on nine mostly stiff crystals without moments, the gap's dE/d ln V was on average 1.0 eV from the measured one and its dE/dP 7 meV per GPa, though a soft crystal's error per GPa can be many times that."}, "notes": ["The remaining notes are on the crystal's structure and ground state.", "The gap in r²SCAN+rVV10 is typically 20 to 30% too narrow, by our tests."], "caution": "Some of these results are doubtful; see the notes after them.", "values": {"gap_slope_with_pressure_meV_per_GPa": null, "gap_slope_with_log_volume_eV": null, "least_direct_gap_slope_with_log_volume_eV": 0.3, "hydrostatic_bulk_modulus_GPa": 13.1}, "structure": {"cell": {"a": 7.651, "b": 11.427, "c": 21.806}, "sites": [["Zr", "8a", 0, 0, 0], ["P", "16b", 0.1116, 0.062, 0.1613], ["S", "16b", 0.0148, 0.2229, 0.9844], ["S", "16b", 0.006, 0.224, 0.1696], ["S", "16b", 0.0116, 0.2762, 0.3316]], "relaxed_in": "r²SCAN+rVV10", "starting_structure": "a guess, made by putting other elements into another crystal's structure, and relaxing or resizing it with learned potentials"}, "ground_state": {"method": "r²SCAN+rVV10", "program": "dft", "energy_above_hull_meV_per_atom": 16, "band_gap_eV": 2.35, "magnetic_order": "none"}, "notes_on_the_results": {"notes": ["With 2% less and more volume (steps of 0.02 in ln V), and the shape and atoms relaxed, the pressure changes by +0.28 and −0.24 GPa, which is a bulk modulus of 13.1 GPa. Each 1% of volume changes a by 0.60%, b by 0.26% and c by 0.14%.", "The r²SCAN+rVV10 gap changes by −51 meV when squeezed and by +22 meV when stretched. Those make no single slope, as the bottom of the conduction bands moves to another k-point when stretched. The squeezed side alone gives a dE/d ln V of 2.54 eV and the stretched side 1.09, and neither counts as a result.", "The least direct gap changes by −6 meV when squeezed and by +6 meV when stretched, so its dE/d ln V is 0.30 eV and its dE/dP is −23.0 meV per GPa.", "In this method a strain lowers the structure's energy, so it is mechanically unstable, and these results are for it with its symmetry kept.", "A slope of under 1 eV in the volume is within the method's error, so even its sign is unsure.", "The remaining notes are on the crystal's structure and ground state.", "The crystal lies 16 meV per atom above another structure of this formula, one from the Materials Project in space group P4_2/m."]}, "run_times": {"this_property": ["r²SCAN+rVV10 relaxation in a fixed cell, 8 runs (18 atoms, 96 k-points): from 15 s (3 steps) to 32 s (6 steps) on 16 vCPUs (AMD EPYC), summing to 3.0 min.", "r²SCAN+rVV10 single point with band energies, 3 runs (18 atoms, 24 k-points): from 9 s to 14 s (both of those: bands at 25 k-points) on 16 vCPUs, summing to 32 s.", "Together these used 56 vCPU-minutes."]}}